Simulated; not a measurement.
{"formula": "LaAuSn", "space_group": "P6_3mc", "property": "orbital make-up of the electronic states", "method": {"name": "r²SCAN, with Löwdin's projections of the states", "program": "our DFT code", "known_error": "In our tests on 61 crystals, our DFT code and VASP agreed within 0.05 eV on a centre and 1 point on a share nine times in ten, but another choice of orbitals often changes a share by 10 to 60% of itself, and typically moves a centre by 0.1 eV, or by 0.3 for an early metal's d and 0.7 for a metal's p."}, "notes": ["Our DFT code projects the states on free atoms' orbitals, made orthogonal by Löwdin's method, and our own script averages over energy, so counts and shares are approximate.", "A shell's centre is the mean energy of the middle 80% of its filled states, over all its element's atoms, and its marks are the means around their 10% and 90% points. Its count includes its share of the bonds, so a formally empty shell has one too.", "Energies are from the Fermi level, and states are counted down to −12 eV, or −17 for La 5d, Sn 5s and Sn 5p. A shell may have gaps between its marks, so its centre is a mean and needn't be a level. Weight in a distant band can pull a mark far out, and the centre too.", "Densities of states are of both spins, and are converged to about 5%, except beside narrow peaks and in dips. Those at the Fermi level are averaged over about 0.1 eV, so beside a steep edge they take in its tail.", "The rest of the states lies in shells that aren't named, such as most elements' outer s, or in no orbital, as between the atoms. Most metals' empty p shells aren't projected on, so their neighbours' counts and shares take in part of that weight.", "The d shell of La is wide enough to take in part of the neighbours' states, so its weight in the filled states and at the Fermi level can be too high.", "The f shell of La is empty in the free atom, so its count is mixed in from other states, and its weight in the filled states and at the Fermi level depends much on the projection.", "These states are calculated without spin–orbit coupling, which would split Au 5d and Sn 5p."], "caution": "The crystal's structure or ground state is in some doubt; see the notes after the results.", "structure": {"cell": {"a": 4.759, "c": 8.074}, "sites": [["La", "2a", 0, 0, 0], ["Au", "2b", "1/3", "2/3", 0.2035], ["Sn", "2b", "1/3", "2/3", 0.7753]], "relaxed_in": "r²SCAN", "starting_structure": "a calculated one from the Materials Project"}, "values": {"filled_shells": {"La 5d": {"electrons_per_atom": 2.1, "centre_eV": -2.88, "lower_mark_eV": -7.1, "upper_mark_eV": -1.0}, "La 4f": {"electrons_per_atom": 0.2, "centre_eV": -2.23, "lower_mark_eV": -5.5, "upper_mark_eV": -0.7}, "Au 5d": {"electrons_per_atom": 9.6, "centre_eV": -5.23, "lower_mark_eV": -5.8, "upper_mark_eV": -4.3}, "Sn 5s": {"electrons_per_atom": 1.4, "centre_eV": -7.86, "lower_mark_eV": -8.9, "upper_mark_eV": -3.6}, "Sn 5p": {"electrons_per_atom": 3.0, "centre_eV": -2.64, "lower_mark_eV": -5.7, "upper_mark_eV": -1.1}}, "states_at_the_fermi_level_per_eV_per_atom": null, "mean_states_per_eV_per_atom_in_ranges_from_the_fermi_level": {"−1.5 to 0 eV": 0.48, "−0.3 to 0 eV": 0.04, "0 to 0.3 eV": 0.57, "0 to 1.5 eV": 0.98}, "shares_at_the_fermi_level_percent": {"La 5d": 64, "Sn 5p": 15, "La 4f": 6, "Au 5d": 5, "Sn 5s": 1, "the rest": 8}, "states_at_the_fermi_level_per_eV_per_atom_of_its_element": null}, "ground_state": {"method": "r²SCAN", "program": "our DFT code", "energy_above_hull_meV_per_atom": 0, "magnetic_order": "none"}, "notes_on_the_results": {"notes": ["No value is given for the states at the Fermi level, since the states vary too steeply with energy there for an average to describe them.", "Within 1.5 eV of the Fermi level the density of states, per eV and atom and averaged over about 0.1 eV, is highest (3.56) at the upper end of that range. Within 1.5 eV of the Fermi level it is lowest (0.043) at −0.15 eV.", "The remaining notes are on the crystal's structure and ground state.", "The ground state's bands, in r²SCAN, touch or overlap only slightly, and that functional can close a real gap."]}, "run_times": {"this_property": ["Our DFT code, r²SCAN single point with density of states (6 atoms, 405 k-points, 2,048-point k-mesh for the density of states): 91 s on 4 vCPUs (AMD EPYC)."]}}